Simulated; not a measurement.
{"formula": "Na3LiU3S8", "space_group": "R-3m", "property": "magnetic ordering temperature, exchange couplings and magnons", "method": {"name": "r²SCAN fit to collinear orders' energies, with a classical Monte Carlo", "program": "The DFT code and UppASD 6.0.2", "known_error": "Our tests had too few crystals with such spins to give its error."}, "notes": ["These values belong to the calculated collinear order, which may well not be the real one, and another order would have others.", "The couplings are from the energies of collinear orders, with the relaxed crystal held. 14 runs were made, in cells of up to 30 atoms. The k-meshes have 30 to 64 points.", "The Curie–Weiss temperature is much rougher than an ordering temperature, and can have the wrong sign where couplings compete.", "With the same couplings, quantum spins S would have mean-field and Curie–Weiss temperatures (S + 1)/S times as large as these classical ones.", "The remaining notes are on the crystal's structure and ground state.", "A partly filled 5f shell has several states in r²SCAN, and a calculation can end in one that is up to 0.1 eV per atom above the lowest, with another gap and another ranking of the magnetic orders.", "The ground state's moments on uranium are the spins alone, without the orbital moments that spin–orbit coupling brings. The real moments on uranium, and their order, may be quite different, or they may vanish.", "r²SCAN puts the filled 5f levels of uranium too high and the empty ones too low, so the real gap may be much wider than r²SCAN's.", "With spin–orbit coupling a gap in r²SCAN is usually too narrow, so it needn't be nearer the real one than the gap without.", "r²SCAN can choose the wrong magnetic order, or give one to a crystal that really has none."], "caution": "Some of these results are doubtful; see the notes after them.", "values": {"curie_temperature_K": null}, "structure": {"cell": {"a": 7.963, "c": 19.679}, "sites": [["Na", "9d", 0.5, 0, 0.5], ["Li", "3a", 0, 0, 0], ["U", "9e", 0.5, 0, 0], ["S", "6c", 0, 0, 0.2549], ["S", "18h", 0.1624, 0.8376, 0.5939]], "relaxed_in": "r²SCAN", "starting_structure": "a calculated one from the Alexandria database"}, "ground_state": {"method": "r²SCAN", "program": "dft", "energy_above_hull_meV_per_atom": 44, "magnetic_order": "ferromagnetic", "kind_of_order_is_decided_in_this_method": false}, "notes_on_the_results": {"notes": ["Because of the f moments of U, none of the figures below is given as a value.", "They are fitted to E = −Σ J e·e over pairs of unit vectors, so a positive J favours parallel spins. There are 7 couplings, out to 8.0 Å, which take in those of longer bonds. Of the couplings, 5 are too small to tell from none, and taken as none. The fit misses the energies by 0.69 meV per spin, where those energies span 42 meV per spin. So large a misfit could hide weak couplings that matter, so the results are rough. The spins are U 2.0 μB, by the orders' net moments. Spin–orbit coupling is left out, and the functional describes the f moments of U badly, so what follows may be far from the truth.", "The chief couplings in meV, each with the first atom's number of such neighbours: U–U +14.6 (4 at 3.98 Å), +0.7 (4 at 6.90 Å).", "All of one atom's couplings add up to: U +61.1 meV.", "In the model this order is stable against every small turn, so no spiral, canting or other order lies lower.", "In a classical Monte Carlo (UppASD) it orders at 96 K, against 236 K in mean field. In one direction its order has next to no stiffness, since its layers or chains are hardly coupled or since couplings cancel, and a lone layer or chain of such spins never quite orders. So the Monte Carlo's figure is only an estimate: the temperature at which the order spreads across the finite sample that was simulated, or across one of its layers. Whether and where the real crystal orders would depend on its anisotropy and on quantum fluctuations, which are left out. The Curie–Weiss temperature is +236 K for these classical spins.", "Magnons, by UppASD's linear spin-wave theory without anisotropy: their band is 92 meV wide, and some spins twist almost freely, at least in one direction, so no stiffness is given for the long waves.", "The remaining notes are on the crystal's structure and ground state.", "The magnetic order is undecided, since the lowest states are too close to rank with confidence."]}, "run_times": {"this_property": ["r²SCAN single point, 13 runs (spin-polarised): from 17 s (30 atoms, 32 k-points) to 3.2 min (30 atoms, 36 k-points) on 16 vCPUs (Intel Xeon), summing to 15 min.", "r²SCAN single point (15 atoms, 4×4×4 k-mesh, spin-polarised): 52 s on 4 vCPUs (Intel Xeon).", "UppASD, classical Heisenberg Monte Carlo temperature scan with the model's ground state and spin waves (3 spins and 12 couplings per cell, supercells of some thousands of spins): 32 s on 16 vCPUs (AMD EPYC).", "Together these used 4.1 vCPU-hours."]}}